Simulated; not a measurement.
{"capacitor": "A film of wurtzite AlN (0001), 8 cation planes thick, at the polar bulk's lattice, between Ta-ended TaC(111) electrodes", "model": "It's a periodic stack at 0 K, which starts as one domain with abrupt, coherent interfaces, though the search may move their outermost anions. One slab of the electrode joins the film's top to the next image's bottom, which shorts the capacitor. The cell's area is 8.3 Å², each plane has 1 of the film's cations, and the electrodes are strained onto it. Unless a change is named, the film starts stoichiometric, in whole bilayers. Polarisation is counted from the flat, layered form's, so it points to the metal-polar face.", "method": "Plane-wave PAW DFT in VASP 6.6.1 at 520 eV, with 16 irreducible k-points, Gaussian smearing of 0.15 eV and no spin. For each face the learned potential PET-MAD proposed structures, from a basin-hopping search of the registry and the outermost atoms' places, at one orientation of the electrode. Where it found several low ones, they were ranked by three DFT steps each, in a film of 6 cation planes whose middle was held as in the bulk. The whole stack's atoms and its third cell vector were then relaxed in r²SCAN+rVV10, with PET-MAD proposing the steps. Every other method is a single point on that structure. A barrier is the distance from the Fermi level to the film's band edge, extrapolated to its outermost cations along the straight line of the electrostatic potential at its middle's atoms, whose slope is the field. In a polar (001) fluorite that line is fitted with a tail from each face, which falls to 31% a plane, so its field is the one that the middle would have without the faces' distortions. r²SCAN+rVV10's edges are those of a crystal that repeats the film's middle, on a Γ-centred mesh and without spin–orbit coupling. Each other method's edges are those, moved by its difference from r²SCAN+rVV10 in the bulk. r²SCAN+rVV10, PBEsol, LDA and RPBE, whose gaps are too small, are each self-consistent in the whole stack, as is TASK, whose gap is wider. The values with HSE06's edges keep r²SCAN+rVV10's potential and Fermi level in the stack. The polarisation is the Berry phase of the crystal that repeats the middle, and the displacement field adds the electrons' response to the film's field, by PBEsol's optical permittivity. A layer's offset is null where it lacks a fifth or more of the bulk's anions. A contact is a pair within 1.2 times the sum of its covalent radii, and isn't a bond where anions lie between two metals.", "known_errors": "These ideal interfaces miss our marks against measured ones, which are rough, oxidised and full of defects. Our 52 barriers with HSE06's edges are a mean of 0.6 eV (28%) off, counting three that we couldn't calculate as wholly wrong, and their changes between electrodes 0.47 eV (94%), with 71% of signs right. In GaN the Fermi level always came out too near the valence band, by up to 1.2 eV. In our own tests, HSE06 in the whole stack differed from its edges alone by a mean of 0.15 eV, and by up to 0.7 (25%). An electrode twice as thick moved two stacks' barriers by up to 0.07 eV (3%), and Quantum ESPRESSO matched VASP's PBEsol barriers to a mean of 0.01 eV (under 1%). The barriers' changes on switching also miss our mark. Eight are a mean of 0.7 eV (130%) from measured ones, which is worse than guessing no change. SrRuO₃'s screening length on BaTiO₃ is 2.1 and 3.4 times two measured ones. An electrode twice as thick moved two stacks' changes by 0.05 eV (14 and 10%). Faces of nearly the same energy can have very different barriers, and the search can miss a lower one. Between HfO₂, Hf₀.₅Zr₀.₅O₂ and ZrO₂ on one electrode, beyond the usual shift between those films, 30% of the barriers differed by over 0.25 eV (14% of their mean), and the worst by 2.5 eV, which can reverse the change on switching. So such a difference may come from the face that was found, and not from the film or electrode.", "numerical_checks": "The relaxation took 7 DFT points, and left a largest force of 0.016 eV/Å. A single point with spin gave no converged result. A finer k-mesh moves PBEsol's barriers by up to 0.015 eV (0.4% of its gap), and the voltage across the film from -0.790 to -0.779 V (by 1%).", "the_film's_bulk": {"lattice": "stress-free", "atoms_in_its_cell": 4, "that_cell's_r²SCAN+rVV10_edges_A": [3.101, 3.101, 4.968], "angles_deg": [90.0, 90.0, 120.0], "gaps_eV": {"r²SCAN+rVV10": 4.93, "PBEsol": 4.22, "LDA": 4.32, "RPBE": 4.34, "TASK": 6.01, "HSE06": 5.67}, "the_polar_phase's_r²SCAN+rVV10_polarisation_across_the_film_uC_per_cm2": 135.2, "its_PBEsol_optical_permittivity": 4.7}, "the_electrodes": {"crystal": "rock-salt TaC", "face": "Ta-ended TaC(111)", "r²SCAN+rVV10_bulk_a_b_c_A": [4.454, 4.454, 4.454], "principal_strains_to_fit_the_film_percent": [-1.5, -1.5], "atomic_planes": 7, "atoms_in_its_first_plane": {"Ta": 1}}, "on_switching": {"about": "The downward state is the upward one inverted. Each polarity has its own lowest interfaces, so these include any change in their bonding or registry, which a real electrode may not follow. The effective screening length is ε₀ times the barrier's change over the displacement field's, and is negative where that bonding outweighs the imperfect screening.", "either_electrode": {"electron_barrier_with_the_polarisation_pointing_away_less_towards_it_eV": {"r²SCAN+rVV10": 0.88, "PBEsol": 0.79, "LDA": 0.78, "RPBE": 0.78, "TASK": 0.94, "the_methods_agree_in_sign": "yes", "PBEsol_on_a_finer_k-mesh": 0.78}, "r²SCAN+rVV10_effective_screening_length_A": 0.03}}, "polarised_upwards": {"outcome": "It stays polar, with 98% of the bulk's polarisation across its middle.", "between_the_outermost_cation_planes_A": 17.38, "barriers_at_the_bottom_and_top_eV": {"HSE06's edges on r²SCAN+rVV10's line-up": {"for_electrons": [2.77, 1.9], "for_holes": [2.87, 3.75]}, "r²SCAN+rVV10": {"for_electrons": [2.68, 1.8], "for_holes": [2.23, 3.1]}, "PBEsol": {"for_electrons": [2.24, 1.45], "for_holes": [1.96, 2.75]}, "LDA": {"for_electrons": [2.34, 1.56], "for_holes": [1.96, 2.74]}, "RPBE": {"for_electrons": [2.3, 1.52], "for_holes": [2.01, 2.79]}, "TASK": {"for_electrons": [3.41, 2.47], "for_holes": [2.58, 3.52]}, "PBEsol_on_a_finer_k-mesh": {"for_electrons": [2.23, 1.45], "for_holes": [1.97, 2.75]}}, "upward_field_in_the_film_MV_per_cm": {"r²SCAN+rVV10": -5.0, "PBEsol": -4.5, "LDA": -4.5, "RPBE": -4.5, "TASK": -5.4}, "r²SCAN+rVV10_in_the_middle": {"upward_polarisation_of_its_structure_at_no_field_uC_per_cm2": 132.7, "upward_displacement_field_uC_per_cm2": 130.6, "strain_across_the_film_percent": -0.3}, "r²SCAN+rVV10_cation_planes_from_the_bottom": {"height_A": [0.0, 2.48, 4.96, 7.44, 9.91, 12.39, 14.87, 17.38], "cations'_offset_above_their_layer's_anions_A": [0.55, 0.57, 0.57, 0.57, 0.57, 0.57, 0.57, 0.61], "that_offset_in_the_bulk_A": [0.59, 0.59, 0.59, 0.59, 0.59, 0.59, 0.59, 0.59], "states_at_the_Fermi_level_per_eV_and_cation": [0.019, 0.0011, 0.00018, 1.7e-05, 2.7e-05, 0.00052, 0.0068, 0.012], "cations'_mean_Bader_charge_e": [2.4, 2.4, 2.4, 2.4, 2.4, 2.4, 2.4, 1.76]}, "r²SCAN+rVV10_interfaces": {"bottom": {"outermost_cations_to_the_electrode's_first_plane_A": 2.68, "that_plane's_buckling_A": 0.0, "outermost_non-metals'_heights_beyond_those_cations_A": {"N": [0.55]}, "contacts_from_the_film_to_the_electrode": [{"pair": "N–Ta", "per_nm2": 12.0, "shortest_and_mean_A": [2.13, 2.13]}, {"pair": "Al–Ta", "per_nm2": 36.0, "shortest_and_mean_A": [3.22, 3.22]}], "Bader_charge_of_the_electrode's_nearer_half_e_per_nm2": 4.34, "outermost_non-metals'_mean_Bader_charges_e": {"N": -2.24}, "search": "Of 192 structures relaxed on PET-MAD, no other was distinct and low enough to try in DFT."}, "top": {"outermost_cations_to_the_electrode's_first_plane_A": 2.38, "that_plane's_buckling_A": 0.0, "outermost_non-metals'_heights_beyond_those_cations_A": {"N": [-0.61]}, "contacts_from_the_film_to_the_electrode": [{"pair": "Al–Ta", "per_nm2": 36.0, "shortest_and_mean_A": [2.97, 2.98]}], "Bader_charge_of_the_electrode's_nearer_half_e_per_nm2": 1.47, "outermost_non-metals'_mean_Bader_charges_e": {"N": -2.4}, "search": "PET-MAD relaxed 192 structures, and DFT tried 2. In J/m² over the chosen one they had 0.03, 0.00 in r²SCAN+rVV10, roughly, and -0.14, 0.00 on PET-MAD."}}, "r²SCAN+rVV10_structure": {"formula": "Al8N8Ta4C3", "cell_A": [[3.101, 0.0, 0.0], [-1.55, 2.685, 0.0], [0.007, 1.797, 30.104]], "atoms_x_y_z_A": "Ta 0.00 1.78 -5.17; C -1.55 2.68 -3.89; Ta 1.55 0.90 -2.68; N 1.55 0.90 -0.55; Al -1.55 2.68 0.00; N 0.00 0.01 1.91; Al 1.55 0.90 2.48; N 1.55 0.90 4.38; Al 0.00 0.00 4.96; N 0.00 0.00 6.86; Al 1.55 0.90 7.44; N 1.55 0.90 9.34; Al 3.10 0.00 9.91; N 0.00 0.00 11.82; Al 1.55 0.90 12.39; N 1.55 0.90 14.30; Al 0.00 0.01 14.87; N 0.00 0.01 16.78; Al 1.55 0.90 17.38; Ta 0.01 0.00 19.76; C 1.56 0.89 20.99; Ta 0.02 1.78 22.27; C -1.54 2.68 23.58"}}, "run_times": ["r²SCAN+rVV10 relaxation of the film's bulk crystal in VASP (4 atoms): 126 s on 32 vCPUs (AMD EPYC).", "r²SCAN+rVV10, PBEsol, LDA, RPBE, TASK band edges of the film's bulk crystal in VASP (4 atoms): 22 s on 32 vCPUs (AMD EPYC).", "HSE06 band edges of the film's bulk crystal in VASP (4 atoms): 49 s on 32 vCPUs (AMD EPYC).", "r²SCAN+rVV10 Berry phases and PBEsol optical permittivity of the film's bulk crystal in VASP (4 atoms): 206 s on 32 vCPUs (Intel Xeon).", "r²SCAN+rVV10 relaxation of an electrode's bulk crystal in VASP (8 atoms): 668 s on 16 vCPUs (AMD EPYC).", "search for an interface's structure with the learned potential PET-MAD, 2 runs (15 atoms): 44 to 51 s each on 32 vCPUs (AMD EPYC).", "first relaxation of a capacitor with the learned potential PET-MAD, 3 runs (19 to 23 atoms): 14 to 19 s each on 8 vCPUs (AMD EPYC).", "r²SCAN+rVV10 relaxation of a capacitor in VASP, with steps from PET-MAD, 3 runs (19 to 23 atoms): 184 to 484 s each on 32 vCPUs (AMD EPYC, Intel Xeon).", "r²SCAN+rVV10 single point of a capacitor in VASP, with Bader charges by critic2 (23 atoms): 79 s on 32 vCPUs (AMD EPYC).", "PBEsol, LDA, RPBE single points of a capacitor in VASP (23 atoms): 74 s on 32 vCPUs (AMD EPYC).", "PBEsol single point of a capacitor in VASP (23 atoms): 78 s on 32 vCPUs (AMD EPYC).", "r²SCAN+rVV10 single point of a capacitor with spin in VASP (23 atoms): 189 s on 32 vCPUs (AMD EPYC).", "r²SCAN+rVV10 single point of a capacitor with spin in VASP, with no result: 1,411 s on 32 vCPUs (AMD EPYC).", "TASK single point of a capacitor in VASP (23 atoms): 64 s on 32 vCPUs (AMD EPYC).", "r²SCAN+rVV10 band edges and Berry phase of a crystal that repeats the film's middle in VASP (4 atoms): 32 s on 32 vCPUs (Intel Xeon)."]}